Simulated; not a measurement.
{"formula": "ErCrO4", "space_group": "I4_122", "property": "Bader charges", "method": {"name": "r²SCAN+U (U = 1 eV on Cr), with Bader's analysis of the density", "program": "our DFT code", "known_error": "In our tests on ten compounds of lanthanides with 4f in the core, our DFT code's charge on the lanthanide was 0.03 to 0.08 e higher than VASP's, and no other element's differed by more."}, "notes": ["A Bader charge is not an oxidation state: in a salt it's usually smaller, and in an alloy it also counts how the atoms share the space.", "Our own script averages the atoms' charges, and gives any maximum of the density on a bond between two like atoms of a non-metal or metalloid to those atoms.", "The remaining notes are on the crystal's structure and ground state.", "Er is calculated as trivalent, with its 4f electrons held in the core, so their moment and levels are left out. Its PAW file is pslibrary's, regenerated with an added f projector that was set by agreement with VASP.", "r²SCAN+U can choose the wrong magnetic order, or give one to a crystal that really has none.", "With a U, an order of the d orbitals can distort a crystal far more than it really does."], "structure": {"cell": {"a": 7.046, "c": 6.193}, "sites": [["Er", "4a", 0, 0, 0], ["Cr", "4b", 0, 0, 0.5], ["O", "16g", 0.0048, 0.6841, 0.9256]], "relaxed_in": "r²SCAN+U (U = 1 eV on Cr)", "starting_structure": "a measured one from the Crystallography Open Database"}, "values": {"mean_charges_e": {"Er": 2.27, "Cr": 2.11, "O": -1.1}, "mean_basin_volumes_Å3": {"Er": 12.1, "Cr": 7.6, "O": 14.3}}, "ground_state": {"method": "r²SCAN+U", "program": "our DFT code", "energy_above_hull_meV_per_atom": 0, "magnetic_order_without_4f_moments": "ferromagnetic"}, "notes_on_the_results": {"notes": ["The remaining notes are on the crystal's structure and ground state.", "The crystal's structure is within 0.1 Å of space group I4_1/amd.", "The crystal's relaxation began in space group I4_1/amd with 12 atoms in the primitive cell, and didn't keep that symmetry.", "In our tests on oxides of tetravalent or pentavalent Cr, so narrow a gap in r²SCAN with a U was typically a quarter of HSE06's. So it may be several times too narrow, though the only one that we could set against measurement was too wide."]}, "run_times": {"this_property": ["Our DFT code, r²SCAN+U single point with Bader charges (12 atoms, 256 k-points, spin-polarised): 58 s on 4 vCPUs (AMD EPYC)."]}}